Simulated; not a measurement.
{"formula": "Pb2ZrTiO6", "space_group": "Cm", "property": "lattice thermal conductivity", "of": {"temperature_K": 300}, "method": {"name": "harmonic phonons by finite displacements in r²SCAN", "program": "Our DFT code for the forces and phonopy 4.13 for the interpolation, with our own scripts for the force constants and sums", "known_error": "In our tests of r²SCAN, 11 of 136 crystals with a measured structure had an imaginary mode, and in 7 crystals whose lowest mode was at 20i to 73i cm⁻¹, VASP's lay within 9 cm⁻¹ of it."}, "notes": ["Wavevectors q are in the reciprocal axes of the conventional cell.", "The vibrations are calculated without spin–orbit coupling, which can shift them with such heavy atoms.", "The remaining notes are on the crystal's structure and ground state.", "In a wide-gap oxide of Ti, V, Nb, Ta, Mo or W, the gap in r²SCAN is typically 0 to 15% below the measured edge of absorption, by our tests.", "With spin–orbit coupling a gap in r²SCAN is usually too narrow, so it needn't be nearer the real one than the gap without."], "caution": "The crystal's structure or ground state is in some doubt; see the notes after the results.", "structure": {"cell": {"a": 5.962, "b": 5.804, "c": 7.983, "beta": 90.44}, "sites": [["Pb", "2a", 0, 0, 0], ["Pb", "2a", 0.001, 0, 0.5207], ["Zr", "2a", 0.4454, 0, 0.2727], ["Ti", "2a", 0.4693, 0, 0.7731], ["O", "2a", 0.3984, 0, 0.0136], ["O", "2a", 0.4001, 0, 0.5399], ["O", "4b", 0.1559, 0.2506, 0.7797], ["O", "4b", 0.1641, 0.2363, 0.2844]], "relaxed_in": "r²SCAN", "starting_structure": "a calculated one from the Materials Project"}, "values": {"conductivity_W_per_m_K": null}, "ground_state": {"method": "r²SCAN", "program": "our DFT code", "energy_above_hull_meV_per_atom": 29, "magnetic_order": "none"}, "notes_on_the_results": {"notes": ["No conductivity was calculated, since the Boltzmann equation needs every phonon to be real.", "There are imaginary modes at 1 of the 6 wavevectors that were calculated. The lowest calculated mode is 31i cm⁻¹ at the zone-boundary point q = (1, 0, 0). It has 99% of its kinetic energy on O. O moves furthest. So the crystal would distort at 0 K, unless zero-point motion prevents it. Heat can make such a structure stable, which harmonic phonons can't show. The interpolation between the waves goes down to 54i cm⁻¹, which may be its own error.", "The remaining notes are on the crystal's structure and ground state.", "The crystal's relaxation began in space group P1 with 10 atoms in the primitive cell, and ended within 0.03 Å of the higher symmetry of space group Cm.", "Another structure of this formula, one from the Materials Project in space group P4mm, lies 8 meV per atom below the crystal."]}, "run_times": {"this_property": ["Our DFT code, r²SCAN single point, 39 runs (10 atoms, 128 k-points): 18 to 26 s each on 4 vCPUs (AMD EPYC), summing to 14 min.", "Our DFT code, r²SCAN single point, 119 runs (20 atoms, 64 k-points): 9 to 27 s each on 16 vCPUs (AMD EPYC), summing to 29 min.", "Our DFT code, r²SCAN DFPT permittivity and Born charges with their ground state (10 atoms, 64 k-points, further k-points of its own for the field's response): 14 s on 16 vCPUs (AMD EPYC).", "phonopy, phonon spectrum and thermal properties from given force constants (10 atoms): 3 s on 4 vCPUs (AMD EPYC).", "phonopy, phonon density of states from given force constants (10 atoms): 2 s on 4 vCPUs (AMD EPYC).", "Together these used 8.7 vCPU-hours."]}}